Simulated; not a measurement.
{"material": "amorphous SiO₂/largely crystalline HfO₂ with an oxide layer of 50% La and 50% Sr", "family": "dipole layers between amorphous silica and largely crystalline hafnia", "design": {"dopant": "La", "codopant": "Sr", "share": 50}, "added_cations_1e14_per_cm2": {"La": 3.63, "Sr": 3.63}, "method": "Learned potentials made this structure. NEP89 quenched the two films, and PET-MAD relaxed them, and then, with every mass set to 25 u, melted the middle of the stack at 5000 K, held it at 3200 K for 4.5 ps, cooled it to 1400 K in 9 ps and then to 100 K, and relaxed it. r²SCAN at 500 eV (PAW, Γ point, dipole correction) then relaxed it for up to 12 steps, towards 0.12 eV/Å. Atoms tagged 0 stayed where the potentials put them, and those tagged 2 moved as one body. The undoped stacks' and crystalline oxides' values were calculated beforehand in the DFT code, with the same PAW files. A threshold shift is the vacuum step of a blank, which is the same stack with a layer of HfO₂, less this stack's.", "check_against_measurements": "This method missed its check: for six elements, differences between mean shifts were 0.32 V off, where 0.25 was allowed and predicting no change gives 0.44. That supports a large change's direction, and not its size. The other quantities are unchecked. Measured with Sr alone, in other stacks: the most negative of five caps of unknown dose (Kirsch et al., Applied Physics Letters, 2008), whose shifts were 0.25 to 0.6 V in size (Sivasubramani et al., VLSI Symposium 2007).", "limits": "There is no silicon channel, gate metal or fixed charge, and the layer was put at the interface by hand. The potentials have no explicit long-range electrostatics. PET-MAD's energies favour large dipoles more than r²SCAN's do, so it probably exaggerates differences between layers. The slab's free faces can set its gap. The melt's height is fixed by an assumed volume for each oxide, which the added thickness mostly repeats.", "note": "This is one small glass. Its step scatters from glass to glass by 0.6 to 1.2 V, depending on the layer, so only the mean of many is a prediction. A state's shares are as the DFT code divides it among the atoms, and another division would give other shares.", "zero_of_the_shifts": "The blank only adds HfO₂ to HfO₂, which should shift nothing, yet its vacuum step lies 0.26 ± 0.05 V from that of the stack with no layer, for an unknown cause. So the zero of these shifts is unsure by about that much, and those from the blank were mostly more negative than the measured ones.", "threshold_shift_of_all_cells_V": {"mean": -0.976, "standard_error": 0.083, "cells": 127, "mean_from_the_stack_with_no_layer": -0.716}, "r2SCAN": {"vacuum_step_hafnia_less_silica_eV": -1.46, "slab_gap_eV": 3.622, "highest_filled_state_shares": {"O": 0.95, "Si": 0.02, "Hf": 0.0, "La": 0.02, "Sr": 0.01}, "lowest_empty_state_shares": {"O": 0.44, "Si": 0.0, "Hf": 0.56, "La": 0.0, "Sr": 0.0}, "threshold_shift_V": -0.926, "largest_force_left_eV_per_angstrom": 0.178, "dopants": {"La": {"effective_coordination_number": 5.36, "oxygen_bond_angstrom": 2.431, "share_of_its_oxygens_on_Si": 0.59, "share_of_its_oxygens_on_Hf": 0.45}, "Sr": {"effective_coordination_number": 5.43, "oxygen_bond_angstrom": 2.545, "share_of_its_oxygens_on_Si": 0.67, "share_of_its_oxygens_on_Hf": 0.46}}, "Si_O_Si_bridges": 39, "oxygens_on_one_Si": 18, "O_O_bonds": 0}, "structure_from_the_learned_potentials": {"cell_angstrom": [10.5, 10.5, 30.0], "elements": "O Si Si Si O O O Si O O O Si Si O Si O Si Si Si O Si O O Si O O O Si Si O O O O O Si O O Si O O Si O O O O Si O O Si O O O O Si O Si O O O Si Si O O Si O O O O O O O O Hf O O Hf O O O O Hf O O Hf Hf O Hf O O O Hf O Hf O O O O O Hf O Hf O O O Hf O O Hf O O Hf Hf O O Hf O O O O Hf Hf O O O O Hf O Hf O O Hf O O O Hf O O O Hf O Hf O O Hf La Sr O O O O O O Sr La La O La Sr Sr O O O", "tags": "111000111110010001101110010110011100010110000011001010110000011100100001212122111212211222111112212121112212111121222211221111222212112222221121111111111111111111", "positions_angstrom": [[5.391, 0.116, 13.798], [4.255, 1.032, 13.04], [6.726, 6.993, 9.403], [1.159, 3.825, 6.278], [6.919, 7.622, 6.294], [6.469, 1.469, 6.516], [0.006, 5.884, 13.877], [8.916, 5.65, 11.014], [3.032, 0.966, 14.138], [7.648, 10.162, 11.268], [3.623, 8.217, 11.062], [8.874, 3.632, 6.604], [10.361, 4.846, 8.779], [9.581, 9.796, 13.632], [3.841, 4.795, 6.082], [1.033, 4.197, 7.865], [7.846, 0.888, 7.193], [8.207, 0.825, 10.343], [3.337, 9.746, 10.548], [4.77, 3.497, 5.683], [1.338, 6.588, 14.592], [10.037, 4.575, 10.351], [1.805, 2.941, 15.699], [8.081, 8.376, 7.178], [1.217, 0.791, 8.515], [9.218, 7.122, 11.461], [1.856, 8.238, 7.696], [0.103, 9.543, 14.832], [0.551, 10.432, 9.712], [8.982, 2.022, 6.897], [10.392, 9.069, 9.148], [4.518, 2.614, 12.778], [6.08, 7.59, 10.742], [1.051, 8.226, 14.645], [2.26, 1.358, 7.412], [3.602, 4.779, 7.681], [3.718, 9.927, 8.906], [5.458, 9.613, 15.108], [2.317, 4.683, 5.49], [7.877, 2.232, 11.025], [1.694, 1.815, 14.523], [7.567, 8.204, 8.737], [1.594, 2.268, 6.264], [10.159, 4.002, 5.652], [4.715, 6.122, 5.76], [6.066, 3.047, 6.566], [4.606, 5.724, 11.94], [4.033, 0.315, 11.562], [0.318, 7.854, 8.171], [0.245, 6.421, 8.945], [9.892, 0.777, 10.444], [8.157, 9.908, 6.637], [1.597, 2.138, 20.806], [4.162, 3.597, 8.624], [8.472, 4.797, 12.357], [4.805, 7.313, 11.757], [7.372, 3.883, 6.042], [3.384, 2.216, 8.225], [7.768, 0.681, 8.778], [3.17, 9.232, 7.529], [5.41, 7.195, 6.77], [3.963, 3.854, 10.17], [7.589, 5.685, 9.963], [8.98, 5.278, 13.892], [5.585, 6.609, 8.285], [2.811, 0.039, 6.636], [1.746, 10.027, 10.72], [9.612, 7.793, 7.051], [8.996, 4.578, 7.926], [4.389, 8.449, 6.838], [5.712, 3.369, 8.138], [6.845, 8.783, 15.11], [4.201, 0.065, 24.082], [6.892, 5.25, 20.81], [5.674, 0.066, 22.697], [1.003, 9.244, 19.17], [2.909, 8.822, 24.454], [8.194, 7.064, 22.502], [4.32, 8.103, 19.751], [7.885, 7.047, 19.06], [9.236, 0.705, 17.054], [8.197, 3.565, 22.503], [2.521, 9.287, 17.904], [4.202, 3.565, 24.084], [6.786, 5.318, 22.988], [5.048, 0.01, 18.942], [2.909, 3.809, 20.313], [5.669, 7.066, 22.694], [0.102, 1.815, 24.505], [0.102, 8.816, 24.507], [4.744, 0.634, 20.671], [9.963, 2.663, 17.431], [7.71, 3.395, 20.271], [1.685, 3.787, 18.632], [9.001, 1.659, 20.361], [2.948, 0.066, 22.496], [5.349, 8.814, 24.51], [9.687, 8.97, 20.189], [9.454, 3.565, 24.085], [9.45, 5.187, 16.985], [1.535, 5.32, 22.982], [0.67, 0.621, 15.096], [6.718, 8.881, 20.836], [8.996, 3.837, 14.637], [1.539, 1.817, 22.981], [0.418, 7.068, 22.692], [1.104, 7.196, 19.12], [6.789, 1.815, 22.99], [4.102, 5.471, 19.973], [4.212, 2.351, 19.924], [4.428, 9.0, 17.68], [6.031, 6.927, 19.705], [5.674, 3.566, 22.697], [7.2, 3.308, 18.404], [1.538, 8.818, 22.98], [0.423, 0.067, 22.691], [0.1, 5.317, 24.507], [5.347, 5.317, 24.51], [5.267, 0.006, 16.458], [0.135, 2.414, 19.469], [9.451, 7.066, 24.084], [8.2, 0.059, 22.504], [0.248, 0.548, 18.583], [9.827, 9.388, 16.283], [7.968, 10.406, 18.302], [8.19, 10.224, 20.263], [2.946, 3.568, 22.5], [9.456, 0.063, 24.083], [8.16, 5.318, 24.458], [8.162, 1.818, 24.459], [0.78, 4.277, 16.868], [2.906, 5.322, 24.453], [1.919, 8.906, 20.888], [9.527, 4.125, 19.908], [6.787, 8.816, 22.987], [2.942, 7.075, 22.498], [0.421, 3.568, 22.692], [2.91, 1.818, 24.453], [4.198, 7.068, 24.082], [5.35, 1.815, 24.51], [2.736, 7.016, 20.356], [7.912, 6.36, 14.434], [8.16, 8.815, 24.46], [8.044, 3.76, 16.52], [2.784, 4.244, 12.241], [8.242, 7.52, 16.739], [2.642, 6.078, 13.776], [4.309, 8.486, 15.576], [5.621, 7.276, 17.701], [1.61, 5.333, 20.944], [7.894, 1.762, 16.056], [1.188, 2.56, 13.174], [6.174, 3.783, 11.23], [9.595, 6.47, 20.343], [7.788, 8.511, 12.744], [6.548, 1.565, 20.879], [5.31, 6.417, 15.034], [5.347, 2.112, 17.414], [9.307, 1.835, 13.026], [6.27, 4.482, 16.027], [1.502, 5.96, 16.088], [5.386, 7.847, 13.147]]}, "structure_after_r2SCAN": {"cell_angstrom": [10.5, 10.5, 30.0], "elements": "O Si Si Si O O O Si O O O Si Si O Si O Si Si Si O Si O O Si O O O Si Si O O O O O Si O O Si O O Si O O O O Si O O Si O O O O Si O Si O O O Si Si O O Si O O O O O O O O Hf O O Hf O O O O Hf O O Hf Hf O Hf O O O Hf O Hf O O O O O Hf O Hf O O O Hf O O Hf O O Hf Hf O O Hf O O O O Hf Hf O O O O Hf O Hf O O Hf O O O Hf O O O Hf O Hf O O Hf La Sr O O O O O O Sr La La O La Sr Sr O O O", "tags": "111000111110010001101110010110011100010110000011001010110000011100100001212122111212211222111112212121112212111121222211221111222212112222221121111111111111111111", "positions_angstrom": [[5.415, 0.346, 13.614], [4.206, 1.195, 12.922], [6.728, 6.995, 9.396], [1.159, 3.825, 6.278], [6.919, 7.622, 6.294], [6.469, 1.469, 6.516], [0.35, 6.073, 13.431], [8.91, 5.639, 10.994], [2.997, 1.06, 14.027], [7.643, 10.328, 11.304], [3.646, 8.335, 11.123], [8.874, 3.632, 6.604], [10.361, 4.846, 8.779], [9.596, 9.92, 13.635], [3.841, 4.795, 6.082], [1.033, 4.197, 7.865], [7.846, 0.888, 7.193], [8.218, 0.932, 10.323], [3.323, 9.823, 10.533], [4.77, 3.497, 5.683], [1.457, 6.825, 14.419], [10.037, 4.572, 10.343], [1.862, 3.119, 15.558], [8.081, 8.376, 7.178], [1.217, 0.791, 8.515], [9.206, 7.126, 11.377], [1.856, 8.238, 7.696], [0.202, 9.695, 14.757], [0.536, 10.444, 9.707], [8.982, 2.022, 6.897], [10.392, 9.069, 9.148], [4.418, 2.789, 12.728], [6.093, 7.664, 10.7], [1.211, 8.455, 14.445], [2.26, 1.358, 7.412], [3.602, 4.779, 7.681], [3.718, 9.927, 8.906], [5.517, 9.925, 14.964], [2.317, 4.683, 5.49], [7.899, 2.372, 10.94], [1.702, 1.982, 14.406], [7.567, 8.204, 8.737], [1.594, 2.268, 6.264], [10.159, 4.002, 5.652], [4.715, 6.122, 5.76], [6.066, 3.047, 6.566], [4.572, 5.818, 11.836], [3.993, 0.487, 11.451], [0.318, 7.854, 8.171], [0.245, 6.421, 8.945], [9.895, 0.827, 10.417], [8.157, 9.908, 6.637], [1.422, 2.367, 20.482], [4.162, 3.597, 8.624], [8.61, 4.818, 12.413], [4.84, 7.396, 11.724], [7.372, 3.883, 6.042], [3.384, 2.216, 8.225], [7.768, 0.681, 8.778], [3.17, 9.232, 7.529], [5.41, 7.195, 6.77], [3.94, 3.875, 10.158], [7.552, 5.666, 9.984], [9.326, 5.514, 13.767], [5.585, 6.609, 8.285], [2.811, 0.039, 6.636], [1.727, 10.041, 10.72], [9.612, 7.793, 7.051], [8.996, 4.578, 7.926], [4.389, 8.449, 6.838], [5.712, 3.369, 8.138], [6.912, 9.124, 14.986], [4.005, 0.318, 23.716], [6.667, 5.462, 20.441], [5.477, 0.32, 22.331], [0.813, 9.462, 18.71], [2.712, 9.076, 24.088], [7.997, 7.318, 22.137], [4.146, 8.355, 19.431], [7.698, 7.315, 18.775], [9.193, 0.901, 16.675], [8.0, 3.819, 22.138], [2.44, 9.656, 17.59], [4.005, 3.819, 23.719], [6.589, 5.572, 22.623], [4.95, 0.273, 18.723], [2.675, 4.084, 19.947], [5.472, 7.32, 22.329], [-0.094, 2.068, 24.139], [-0.095, 9.07, 24.142], [4.492, 0.977, 20.36], [9.759, 2.857, 17.17], [7.49, 3.604, 19.919], [1.433, 4.019, 18.318], [8.76, 1.858, 19.99], [2.752, 0.32, 22.13], [5.153, 9.068, 24.144], [9.511, 9.206, 19.779], [9.257, 3.819, 23.719], [9.225, 5.401, 17.012], [1.338, 5.573, 22.617], [0.658, 0.816, 15.014], [6.552, 9.093, 20.488], [9.566, 4.223, 14.749], [1.342, 2.071, 22.616], [0.221, 7.322, 22.326], [0.967, 7.429, 18.69], [6.592, 2.069, 22.624], [3.881, 5.709, 19.612], [3.973, 2.642, 19.484], [4.332, 9.304, 17.442], [5.874, 7.185, 19.439], [5.477, 3.82, 22.332], [6.989, 3.43, 18.028], [1.341, 9.072, 22.614], [0.226, 0.321, 22.325], [-0.097, 5.57, 24.142], [5.15, 5.57, 24.145], [5.267, 0.35, 16.277], [-0.064, 2.63, 19.174], [9.255, 7.32, 23.719], [8.003, 0.313, 22.138], [0.122, 0.814, 18.257], [10.022, 9.486, 16.255], [7.887, 10.604, 17.875], [8.006, 10.422, 19.852], [2.75, 3.822, 22.135], [9.26, 0.317, 23.718], [7.963, 5.572, 24.092], [7.966, 2.072, 24.094], [0.515, 4.475, 16.527], [2.71, 5.575, 24.088], [1.685, 9.147, 20.485], [9.311, 4.312, 19.639], [6.59, 9.07, 22.622], [2.745, 7.329, 22.133], [0.224, 3.822, 22.326], [2.713, 2.072, 24.087], [4.002, 7.321, 23.717], [5.153, 2.069, 24.145], [2.547, 7.284, 19.986], [8.351, 6.644, 14.334], [7.963, 9.069, 24.095], [7.955, 3.937, 16.282], [2.707, 4.424, 12.16], [8.234, 7.766, 16.522], [2.881, 6.318, 13.861], [4.311, 8.842, 15.365], [5.43, 7.475, 17.418], [1.39, 5.613, 20.582], [8.058, 2.02, 15.466], [1.182, 2.694, 13.05], [6.126, 3.84, 11.243], [9.463, 6.654, 19.933], [7.846, 8.601, 12.676], [6.298, 1.888, 20.549], [5.074, 6.623, 15.006], [4.914, 2.515, 17.073], [9.235, 1.988, 13.032], [6.222, 4.619, 15.622], [1.274, 6.197, 15.896], [5.48, 7.887, 13.107]]}, "run_times": ["melt and quench of 2 cells with the learned potential PET-MAD, 64 runs (162 atoms): 2,197 to 5,242 s each on 4 vCPUs (AMD EPYC, Intel Xeon).", "r²SCAN relaxation, 128 runs (162 atoms): 117 to 1,333 s each on 16 vCPUs (AMD EPYC, Intel Xeon).", "HSE06 single point, 4 runs (162 atoms): 443 to 691 s each on 16 vCPUs (AMD EPYC)."]}